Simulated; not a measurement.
{"formula": "Na2In2SnSe6", "space_group": "C2/m", "property": "relaxed structure and formation energy", "method": {"name": "r²SCAN+rVV10", "program": "dft"}, "notes": ["A learned potential took the relaxation's first steps, and DFT finished it. No distortion of lower symmetry was looked for, except any that an order of spins or orbitals brings, so the crystal may be unstable against one.", "The values with spin–orbit coupling rest on a further run, with no atom moved. All the others leave it out.", "The hull is built from a list of measured and predicted phases of these elements, in the same method. Most of those were relaxed by a learned potential and then loosely by DFT, which in a few left the potential's cell as it was.", "A label such as Se1 counts that element's sites, in the structure's order.", "The formation energy is relative to bcc Na, fcc In, grey Sn and trigonal Se.", "Our list of phases has no other structure of this formula, so none was compared.", "The gap in r²SCAN+rVV10 is typically 20 to 30% too narrow, by our tests."], "values": {"formation_energy_eV_per_atom": -0.849, "energy_above_hull_meV_per_atom": 9, "cohesive_energy_eV_per_atom": 3.32, "band_gap_eV": 1.16, "gap_is_direct": false, "least_direct_gap_eV": 1.27, "density_g_per_cm3": 5.15, "volume_Å3_per_atom": 25.45, "magnetic_order": "none", "formation_energy_with_spin_orbit_eV_per_atom": -0.847, "band_gap_with_spin_orbit_eV": 1.15, "least_direct_gap_with_spin_orbit_eV": 1.26, "dimensions_of_bonding": 3, "is_polar": false, "nearest_neighbours_Å": {"Sn–Se": 2.68, "In–Se": 2.74, "Na–Se": 2.97}, "neighbours": {"Na": "6 Se (2 at 2.97, 2 at 2.99 and 2 at 3.01 Å) [NaSe₆ octahedron, angles 80 to 99°]", "In": "6 Se (2 at 2.74, 2 at 2.77 and 2 at 2.78 Å) [InSe₆ octahedron]", "Sn": "6 Se (2 at 2.68 and 4 at 2.72 Å) [SnSe₆ octahedron]", "Se1": "1 Sn at 2.68 Å, 2 In at 2.78 Å and 2 Na at 2.99 Å", "Se2": "1 Sn at 2.72 Å, 2 In at 2.74 and 2.77 Å and 2 Na at 2.97 and 3.01 Å"}, "shortest_distances_of_other_pairs_Å": {"In–In": 3.87, "In–Sn": 3.87, "Na–Na": 3.91}, "lowest_mixture_of_other_formulas": [{"formula": "NaInSe2", "space_group": "R-3m", "share_of_atoms": 0.727, "formation_energy_eV_per_atom": -1.013, "structure_is_from": "the Materials Project"}, {"formula": "SnSe2", "space_group": "P-3m1", "share_of_atoms": 0.273, "formation_energy_eV_per_atom": -0.443, "structure_is_from": "the Materials Project"}], "energy_above_that_mixture_meV_per_atom": 9}, "structure": {"cell": {"a": 6.79, "b": 11.769, "c": 7.368, "beta": 108.03}, "sites": [["Na", "4g", 0, 0.1663, 0], ["In", "4h", 0, 0.3292, 0.5], ["Sn", "2c", 0, 0, 0.5], ["Se", "4i", 0.2532, 0, 0.2835], ["Se", "8j", 0.2391, 0.1639, 0.7238]], "relaxed_in": "r²SCAN+rVV10", "before_relaxation": {"source": "a calculated one from the Alexandria database", "space_group": "C2/m", "cell": {"a": 6.893, "b": 11.917, "c": 7.565, "beta": 107.7}, "sites": [["Na", "4g", 0, 0.1657, 0], ["In", "4h", 0, 0.3287, 0.5], ["Sn", "2c", 0, 0, 0.5], ["Se", "4i", 0.2541, 0, 0.2881], ["Se", "8j", 0.2366, 0.1645, 0.7201]]}}, "notes_on_the_results": {"notes": ["Through its 6 Se, Na shares edges with 3 Na, 4 In and 2 Sn, and corners with 4 In and 2 Sn. Through its 6 Se, In shares edges with 4 Na, 3 In and 3 Sn, and corners with 4 Na. Through its 6 Se, Sn shares edges with 4 Na and 6 In, and corners with 4 Na.", "No moments survive from a start with parallel spins.", "The band gap is indirect, from a point near k = (0.29, 0, 0.33) to the zone-boundary point k = (0.5, 0.5, −0.5). The least direct gap lies at the zone-boundary point k = (0, 1, 0). Here k is in the reciprocal axes of the conventional cell."], "on_the_method": {"known_error": "On compounds with a large volume per atom in our tests, it missed measured formation enthalpies by 0.06 eV per atom and volumes by 1.7% on average. Its competing phases and elements may have used any of our builds. Put on one zero, their energies agreed within 0.13 meV per atom in nine of ten, but about one magnetic run in fifty ended in another state."}}, "run_times": {"relaxation_and_ground_state": ["The learned potential PET-MAD, first guess at the structure, which DFT may not use (11 atoms): 9 s on 4 vCPUs (AMD EPYC).", "r²SCAN+rVV10 single point, 2 runs (11 atoms): 10 s (3×3×3 k-mesh) and 20 s (32 k-points, spin-polarised) on 4 vCPUs (Intel Xeon).", "r²SCAN+rVV10 single point (11 atoms, 180 k-points): 5 s on 16 vCPUs (AMD EPYC).", "r²SCAN+rVV10 relaxation (11 atoms, 32 k-points, 5 steps): 5 s on 16 vCPUs (AMD EPYC).", "r²SCAN+rVV10 single point with band energies, 2 runs (11 atoms, 40 k-points): 6 s (bands at 38 k-points) and 18 s (bands at 66 k-points) on 16 vCPUs (Intel Xeon).", "r²SCAN+rVV10 single point with band energies (11 atoms, 40 k-points, bands at 11 k-points): 24 s on 4 vCPUs (Intel Xeon).", "r²SCAN+rVV10+SOC single point with band energies (11 atoms, 3×3×3 k-mesh, bands at 11 k-points): 12 s on 16 vCPUs (Intel Xeon).", "Together these used 16 vCPU-minutes."]}}